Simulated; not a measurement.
{"formula": "ScZrSb2", "space_group": "R-3m", "property": "Mössbauer parameters", "of": {"nucleus": "121Sb"}, "method": {"name": "r²SCAN+rVV10", "program": "dft", "known_error": "In our tests its isomer shifts missed 16 measured ones by 0.5 mm/s on average, and its quadrupole couplings missed 83 measured ones of various elements, three of them Sb's, by 10% in the median."}, "notes": ["The parameters are for atoms at rest. Velocities are for the γ ray of 37.13 keV. The coupling is eQVzz, for the ground level's tabulated quadrupole moment Q of −543 mb (Stone, IAEA, INDC(NDS)-0833, 2021).", "The isomer shift is against InSb, from the density at the nucleus by a straight line that is fitted to the measured shifts of 16 sites. In our tests that line put InSb itself at +0.47 mm/s, and not at zero. How well it ranks similar crystals hasn't been tested.", "Spin–orbit coupling is left out, which can move the gradients at and beside Sb. In our tests it moved some heavy elements' by next to nothing, and Bi's in Bi₂Se₃ by over half."], "structure": {"cell": {"a": 4.107, "c": 20.381}, "sites": [["Sc", "3a", 0, 0, 0], ["Zr", "3b", 0, 0, 0.5], ["Sb", "6c", 0, 0, 0.2507]], "relaxed_in": "r²SCAN+rVV10", "starting_structure": "a calculated one from the Alexandria database"}, "values": {"sites": {"Sb": {"isomer_shift_mm_per_s": 1.51, "quadrupole_coupling_mm_per_s": 0.24, "Vzz_1e21_V_per_m2": -0.55, "asymmetry": 0, "Vzz_axis": "along c"}}}, "ground_state": {"method": "r²SCAN+rVV10", "program": "dft", "energy_above_hull_meV_per_atom": 52, "magnetic_order": "none"}, "notes_on_the_results": {"notes": ["By Löwdin's projections, Sb's valence shell holds 1.56 s and 3.95 p electrons, of which the p orbital along the axis of Vzz holds 1.32 electrons, and the two across it 1.31 each on average. These counts move charge from anions to cations, so they compare only between sites with like neighbours, and to about 0.03 electron. In our tests an imbalance of under 0.2 electron followed the gradient poorly. In a few test crystals an s electron was worth about −19 mm/s of shift, and a p electron +1."]}, "run_times": {"this_property": ["r²SCAN+rVV10 single point with electric field gradients, 2 runs (4 atoms): 8 s (4,000 k-points) and 24 s (10,976 k-points) on 16 vCPUs.", "r²SCAN+rVV10 single point (4 atoms, 2,048 k-points): 22 s on 4 vCPUs (AMD EPYC).", "Together these used 10 vCPU-minutes."]}}